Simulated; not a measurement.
{"formula": "C12H12Cl6Cu2Zr", "space_group": "P2_1/m", "property": "Bader charges", "method": {"name": "r²SCAN+rVV10, with Bader's analysis of the density", "program": "our DFT code", "known_error": "In our tests on over 100 crystals, our DFT code's and VASP's mean charges of an element differed by 0.01 e in the median, and by about 0.3 e at most, in perchlorates, where our DFT code's match a calculation with all the electrons."}, "notes": ["Sites are numbered by element in the order of the structure's list, and are given only where an element's atoms differ by 0.05 e or more.", "A Bader charge is not an oxidation state: in a salt it's usually smaller, and in an alloy it also counts how the atoms share the space.", "Our own script averages the atoms' charges, and gives any maximum of the density on a bond between two like atoms of a non-metal or metalloid to those atoms.", "The remaining notes are on the crystal's structure and ground state.", "r²SCAN binds monovalent Cu in halides too weakly against divalent Cu and the metal, by 0.3 to 0.5 eV for each Cu atom in our tests against measurement. So it makes the real CuCl, CuBr and CuI unstable, and halides with less Cu too stable.", "r²SCAN+rVV10 puts Cu's and Ag's filled d levels too high, so such a compound's gap is typically 0.6 to 1.1 eV too narrow, and can close."], "values": {"mean_charges_e": {"Zr": 2.41, "Cu": 0.7, "C": -0.07, "H": 0.07, "Cl": -0.64}, "charges_of_unlike_sites_e": {"C1": -0.03, "C2": -0.13, "C3": -0.04, "C4": -0.04, "C5": -0.14, "C6": -0.03}, "mean_basin_volumes_Å3": {"Zr": 11.7, "Cu": 12.7, "C": 11.1, "H": 6.5, "Cl": 29.2}}, "structure": {"cell": {"a": 5.901, "b": 10.97, "c": 13.296, "beta": 93.12}, "sites": [["Zr", "2e", 0.0812, 0.25, 0.2518], ["Cu", "2e", 0.398, 0.25, 0.0713], ["Cu", "2e", 0.7384, 0.25, 0.4235], ["C", "4f", 0.0362, 0.1861, 0.8521], ["C", "4f", 0.1425, 0.6856, 0.4283], ["C", "4f", 0.2255, 0.1222, 0.8879], ["C", "4f", 0.3228, 0.6223, 0.3871], ["C", "4f", 0.4229, 0.1854, 0.9221], ["C", "4f", 0.4969, 0.6862, 0.3455], ["H", "4f", -0.0061, 0.6364, 0.4507], ["H", "4f", 0.1124, 0.6373, 0.1774], ["H", "4f", 0.226, 0.0234, 0.8869], ["H", "4f", 0.3228, 0.5235, 0.3869], ["H", "4f", 0.366, 0.1374, 0.6876], ["H", "4f", 0.4196, 0.6355, 0.0642], ["Cl", "2e", 0.3392, 0.25, 0.4059], ["Cl", "2e", 0.8299, 0.25, 0.0994], ["Cl", "4f", 0.1475, 0.5869, 0.6728], ["Cl", "4f", 0.3165, 0.0895, 0.1739]], "relaxed_in": "r²SCAN+rVV10", "starting_structure": "a measured one from the Crystallography Open Database"}, "ground_state": {"method": "r²SCAN+rVV10", "program": "our DFT code", "energy_above_hull_meV_per_atom": 93, "magnetic_order": "none"}, "notes_on_the_results": {"notes": ["The remaining notes are on the crystal's structure and ground state.", "Its volume ends 7% smaller than in the measured structure from which it began. The calculation leaves out thermal and zero-point expansion."]}, "run_times": {"this_property": ["Our DFT code, r²SCAN+rVV10 single point with Bader charges (66 atoms, 48 k-points): 44 s on 16 vCPUs (AMD EPYC)."]}}